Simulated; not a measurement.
{"formula": "SiSe2", "space_group": "P2_1/c", "property": "refractive index and optical absorption", "method": {"name": "r²SCAN+rVV10 by independent particles, moved to HSE06's gap, without excitons, local fields, phonons or spin–orbit coupling", "program": "dft", "known_error": "In our tests on 54 crystals with direct gaps over 1.2 eV, it missed the refractive index measured below the gap by 3% on average, while Abbe numbers were about a quarter too high, and absorption near the edge was often only half the measured."}, "notes": ["Local fields would lower the index and the absorption most for light polarised perpendicular to its layers. In our tests on four layered semiconductors, that index less the one within the layers was 0.2 to 0.6 too high, so a large birefringence may be half the real one, and a small one many times too small or of the wrong sign.", "The onsets share the error of HSE06's gap. In our tests on 150 semiconductors to which it gave 1 to 4 eV, HSE06 missed the measured gap by 0.3 eV on average, and was up to about 1 eV too narrow in ionic ones.", "Coordinates of k are in the reciprocal axes of the conventional cell.", "The remaining notes are on the crystal's structure and ground state.", "A crystal with this formula and space group has been made, but this one began from another, predicted structure, and needn't have the same arrangement of atoms.", "The gap in r²SCAN+rVV10 is typically 20 to 30% too narrow, by our tests."], "values": {"refractive_index_at_long_wavelengths": 2.38, "electronic_permittivity": 5.68, "refractive_index_at_589_nm": 2.51, "refractive_index_at_589_nm_by_polarisation": {"at 9° from a": 2.38, "along b": 2.54, "nearly perpendicular to the ab plane": 2.59}, "birefringence_at_long_wavelengths": 0.169, "birefringence_at_589_nm": 0.204, "abbe_number": 15, "onset_of_direct_absorption_at_1_per_μm_eV": 3.44, "onset_above_band_gap_eV": 0.34, "onset_of_direct_absorption_at_10_per_μm_eV": 3.86, "direct_absorption_at_589_nm_per_μm": 0, "efficiency_of_an_ideal_solar_cell_0.5_μm_thick_by_direct_absorption_percent": 1.5}, "structure": {"cell": {"a": 6.453, "b": 8.231, "c": 6.161, "beta": 102.83}, "sites": [["Si", "4e", 0.1232, 0.1351, 0.1182], ["Se", "4e", 0.236, 0.6093, 0.509], ["Se", "4e", 0.2567, 0.1354, 0.4944]], "relaxed_in": "r²SCAN+rVV10", "starting_structure": "a guess, made by putting other elements into another crystal's structure, and relaxing or resizing it with learned potentials"}, "ground_state": {"method": "r²SCAN+rVV10", "program": "dft", "energy_above_hull_meV_per_atom": 0, "magnetic_order": "none"}, "notes_on_the_results": {"notes": ["Every transition is moved up by 0.59 eV, which makes the least direct gap 3.34 eV, as in HSE06. The band gap in HSE06 is 3.11 eV, and without phonons nothing is absorbed between the two.", "The transition across r²SCAN+rVV10's least direct gap, at a point near k = (0.47, 0.17, −0.36), is weak: its Kane energy 2|p|²/m is 0.10 eV, as a mean over polarisations. The first transition at that point whose mean Kane energy is 1 eV or more lies 0.63 eV higher.", "Some polarisation reaches 1 per μm at 3.40 eV, and at 3.55 eV all of them do, a spread of 0.15 eV. The first polarisation lies at 28° from a and the last at 40° from c, 89° apart.", "Up to 10 eV, the mean ε₂, smoothed, has peaks of 11 at 6.2 eV and 9.6 at 7.7 eV.", "Sunlight (AM1.5G) offers 1.3 mA/cm² above the band gap of 3.11 eV, of which a film 500 nm thick on a mirror, with no reflection at its front, absorbs 0.6 by direct transitions. With only the radiative loss of a perfect absorber with that gap, a film's efficiency would be 1.5%."]}, "run_times": {"this_property": ["HSE06 single point with band energies (12 atoms, 45 k-points, bands at 10 k-points): 37 s on 16 vCPUs (AMD EPYC).", "r²SCAN+rVV10 single point with independent-particle optics, 2 runs (12 atoms, 60 k-points): 34 s (1 k-point for the optics, 26 empty bands) and 7.7 min (58 empty bands) on 4 vCPUs (AMD EPYC).", "Together these used 43 vCPU-minutes."]}}